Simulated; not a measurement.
{"formula": "Rb2Rh2USe6", "space_group": "C2/m", "property": "relaxed structure and formation energy", "method": {"name": "r²SCAN+rVV10", "program": "dft", "known_error": "On compounds of Pa to Cm in our tests, with or without rVV10, it missed over 50 measured formation enthalpies by 0.07 to 0.08 eV per atom and 147 volumes by 2.2% on average. Its competing phases and elements may have used any of our builds. Put on one zero, their energies agreed within 0.13 meV per atom in nine of ten, but about one magnetic run in fifty ended in another state."}, "notes": ["A learned potential took the relaxation's first steps, and DFT finished it. No distortion of lower symmetry was looked for, except any that an order of spins or orbitals brings, so the crystal may be unstable against one.", "The values with spin–orbit coupling rest on a further run, with no atom moved and the spins started along c. All the others leave it out. With Pa to Cm we haven't tested the coupling's effect on the formation energy against measurement, and it can differ much between functionals and between programs.", "The hull is built from a list of measured and predicted phases of these elements, in the same method. Most of those were relaxed by a learned potential and then loosely by DFT, which in a few left the potential's cell as it was.", "In our tests the cohesive energies of 22 transition metals missed by 0.4 eV per atom on average, and a compound carries its elements' errors in proportion.", "In our tests the cohesive energies of Th to Cm missed by up to 1 eV per atom.", "A label such as Se1 counts that element's sites, in the structure's order.", "The formation energy is relative to bcc Rb, fcc Rh, α-U and trigonal Se.", "Our list of phases has no other structure of this formula, so none was compared.", "A partly filled 5f shell has several states in r²SCAN, and a calculation can end in one that is up to 0.1 eV per atom above the lowest, with another gap and another ranking of the magnetic orders.", "The moments on uranium are the spins alone, without the orbital moment, which opposes the spin and is usually as large or larger. The real moments on uranium, and their order, may be quite different, or they may vanish.", "Uranium has no stable isotope, so this crystal is radioactive.", "Its gap is called direct or indirect in the zone of the magnetic cell, which is twice as large as the crystal's primitive cell and folds its bands. r²SCAN puts the filled 5f levels of uranium too high and the empty ones too low, so the real gap may be much wider than r²SCAN's.", "Its band edges weren't searched for again with spin–orbit coupling, so its gap with that may be too wide. Its two gaps alone don't show whether spin–orbit coupling has inverted the bands.", "With spin–orbit coupling a gap in r²SCAN+rVV10 is usually too narrow, unless the bands are inverted, so it needn't be nearer the real one than the gap without.", "r²SCAN+rVV10 can choose the wrong magnetic order, or give one to a crystal that really has none."], "values": {"formation_energy_eV_per_atom": -1.066, "energy_above_hull_meV_per_atom": 29, "cohesive_energy_eV_per_atom": 4.3, "band_gap_eV": 0.43, "gap_is_direct": false, "least_direct_gap_eV": 0.44, "density_g_per_cm3": 6.09, "volume_Å3_per_atom": 26.99, "magnetic_order": "antiferromagnetic", "kind_of_order_is_decided_in_this_method": true, "net_moment_μB_per_formula_unit": 0.0, "formation_energy_with_spin_orbit_eV_per_atom": -1.065, "band_gap_with_spin_orbit_eV": 0.32, "dimensions_of_bonding": 3, "is_polar": false, "nearest_neighbours_Å": {"Rh–Se": 2.52, "U–Se": 2.81, "Rb–Se": 3.36}, "neighbours": {"Rb": "6 Se (2 at 3.36, 2 at 3.38 and 2 at 3.44 Å)", "Rh": "6 Se (2 at 2.52 and 4 at 2.54 Å) [RhSe₆ octahedron, angles 84 to 99°]", "U": "6 Se (4 at 2.81 and 2 at 2.82 Å) [USe₆ octahedron, angles 83 to 97°]", "Se1": "2 Rh at 2.54 Å (96° apart), 1 U at 2.82 Å and 2 Rb at 3.44 Å", "Se2": "2 Rh at 2.52 and 2.54 Å (95° apart), 1 U at 2.81 Å and 2 Rb at 3.36 and 3.38 Å"}, "shortest_distances_of_other_pairs_Å": {"Rb–Rb": 3.56, "Rh–U": 3.7, "Rh–Rh": 3.72}, "lowest_mixture_of_other_formulas": [{"formula": "Rb2USe3", "space_group": "C2/m", "share_of_atoms": 0.545, "formation_energy_eV_per_atom": -1.571, "structure_is_by_analogy": true}, {"formula": "Rh2Se3", "space_group": "Pbcn", "share_of_atoms": 0.455, "formation_energy_eV_per_atom": -0.523, "structure_is_from": "the Materials Project"}], "energy_above_that_mixture_meV_per_atom": 29}, "structure": {"cell": {"a": 6.366, "b": 11.407, "c": 8.407, "beta": 103.38}, "sites": [["Rb", "4g", 0, 0.1561, 0], ["Rh", "4h", 0, 0.3347, 0.5], ["U", "2c", 0, 0, 0.5], ["Se", "4i", 0.3175, 0, 0.316], ["Se", "8j", 0.2356, 0.1843, 0.6801]], "relaxed_in": "r²SCAN+rVV10", "before_relaxation": {"source": "a calculated one from the Alexandria database", "space_group": "C2/m", "cell": {"a": 6.456, "b": 11.368, "c": 8.553, "beta": 103.33}, "sites": [["Rb", "4g", 0, 0.1595, 0], ["Rh", "4h", 0, 0.3336, 0.5], ["U", "2c", 0, 0, 0.5], ["Se", "4i", 0.3112, 0, 0.3191], ["Se", "8j", 0.235, 0.1812, 0.6786]]}}, "notes_on_the_results": {"notes": ["Through its 6 Se, Rh shares edges with 3 Rh and 3 U. Through its 6 Se, U shares edges with 6 Rh. That count leaves out Rb."]}, "run_times": {"relaxation_and_ground_state": ["The learned potential PET-OMat, first guess at the structure, which DFT may not use (11 atoms): 17 s on 4 vCPUs (Intel Xeon).", "r²SCAN+rVV10 single point, 2 runs (11 atoms): 23 s (80 k-points, light settings) and 35 s (30 k-points, spin-polarised) on 4 vCPUs (Intel Xeon).", "r²SCAN+rVV10 single point, 12 runs (spin-polarised): from 8 s (11 atoms, 80 k-points, light settings) to 91 s (22 atoms, 72 k-points) on 16 vCPUs, summing to 5.5 min.", "r²SCAN+rVV10 relaxation (11 atoms, 75 k-points, spin-polarised, 6 steps): 3.9 min on 16 vCPUs (Intel Xeon).", "r²SCAN+rVV10 single point with band energies, 4 runs (22 atoms, spin-polarised): from 40 s (24 k-points, bands at 13 k-points) to 2.7 min (72 k-points, bands at 141 k-points) on 16 vCPUs (Intel Xeon), summing to 6.8 min.", "r²SCAN+rVV10+SOC single point with band energies (22 atoms, 24 k-points, bands at 13 k-points): 3.7 min on 16 vCPUs (Intel Xeon).", "Together these used 5.4 vCPU-hours."]}}